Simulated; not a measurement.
{"series": "Capture at the levels of C_O–Li_i in β-Ga₂O₃", "what_changes": "the charge", "about": "These values are gathered from the members' own records, and the series may have further members that aren't given here. A pair of members is compared in the methods that have both. The methods disagree on it if two put it in opposite orders, each by more than any stated margin, and it's otherwise too close to tell if one is within that margin. Signs are counted likewise. A percentage is null where the mean size is within the margin. Agreement between methods doesn't show that they're right.", "quantities": [{"quantity": "the level above the valence band, in eV", "methods_and_checks": ["DFT, in supercells of 120 to 224 sites, with the screened hybrid HSE06, r²SCAN with 1/ε∞ of exact exchange (DD-r²SCAN), the middle-range hybrid HISS and plain r²SCAN. Each has its own band edges and its own curves, along the line between the two charges' minima. A small v is a vacancy. HSE06's levels passed their lab check, missing 55 measured ones, mostly in Si, Ge and GaN, by 0.13 eV on average (10% of the gap), while HISS's and r²SCAN's failed it. HSE06's differences within a host missed by 0.14 eV, nearly their own mean size, its only three in oxides were about 0.4 eV too shallow, and no gate oxide or silicon nitride was checked."], "members": [{"member": "(+2/+1)", "note": "It lies on site 3 of O's 3 kinds (3 Ga at a mean 1.87 Å in the crystal). +2 is never the stable charge. Its own record has further notes.", "DD-r²SCAN": 2.44, "HISS": 2.31, "r²SCAN": 0.87}, {"member": "(0/-1)", "note": "It lies on site 2 of O's 3 kinds (4 Ga at a mean 2.01 Å in the crystal). 0 is never the stable charge.", "HSE06": 2.87, "DD-r²SCAN": 3.71, "HISS": 3.58, "r²SCAN": 2.09}]}, {"quantity": "the mean of the two charges' relaxation energies, in eV", "methods_and_checks": ["DFT, in supercells of 120 to 224 sites, with the screened hybrid HSE06, r²SCAN with 1/ε∞ of exact exchange (DD-r²SCAN), the middle-range hybrid HISS and plain r²SCAN. Each has its own band edges and its own curves, along the line between the two charges' minima. A small v is a vacancy. These missed their lab check: 20 in HSE06, mostly in GaN, were too large by 0.17 eV on average (53% of their mean), as an offset and not a factor, though changes within a host were good to 28%."], "members": [{"member": "(+2/+1)", "note": "It lies on site 3 of O's 3 kinds (3 Ga at a mean 1.87 Å in the crystal). +2 is never the stable charge. Its own record has further notes.", "HSE06": 1.33, "DD-r²SCAN": 1.47, "HISS": 1.53, "r²SCAN": 1.19}, {"member": "(0/-1)", "note": "It lies on site 2 of O's 3 kinds (4 Ga at a mean 2.01 Å in the crystal). 0 is never the stable charge.", "HSE06": 1.13, "DD-r²SCAN": 1.24, "HISS": 1.31, "r²SCAN": 1.03}], "agreement": {"margin": 0.03, "all methods": {"on_each_member's_sign": {"disagree": 0}, "on_each_pair's_order": {"disagree": 0}}, "DD-r²SCAN against HSE06": {"on_each_member's_sign": {"disagree": 0}, "on_each_pair's_order": {"disagree": 0}, "mean_difference": 0.125, "mean_absolute_difference_as_percent_of_the_mean_size": 10.2, "mean_absolute_difference_in_changes_between_members_as_percent_of_their_mean_size": 15.0}, "HISS against HSE06": {"on_each_member's_sign": {"disagree": 0}, "on_each_pair's_order": {"disagree": 0}, "mean_difference": 0.19, "mean_absolute_difference_as_percent_of_the_mean_size": 15.4, "mean_absolute_difference_in_changes_between_members_as_percent_of_their_mean_size": 10.0}, "r²SCAN against HSE06": {"on_each_member's_sign": {"disagree": 0}, "on_each_pair's_order": {"disagree": 0}, "mean_absolute_difference_as_percent_of_the_mean_size": 9.8, "mean_absolute_difference_in_changes_between_members_as_percent_of_their_mean_size": 20.0}}}, {"quantity": "the classical barrier to capturing an electron, in eV, where the level is in the gap and the curves give one under 2.5", "methods_and_checks": ["DFT, in supercells of 120 to 224 sites, with the screened hybrid HSE06, r²SCAN with 1/ε∞ of exact exchange (DD-r²SCAN), the middle-range hybrid HISS and plain r²SCAN. Each has its own band edges and its own curves, along the line between the two charges' minima. A small v is a vacancy. These missed their lab check: half of 16 in HSE06 were 0.12 to 2.3 eV where the measured activation energy is under 0.09, so a high one doesn't show that the real capture is slow."], "members": [{"member": "(+2/+1)", "note": "It lies on site 3 of O's 3 kinds (3 Ga at a mean 1.87 Å in the crystal). +2 is never the stable charge. Its own record has further notes. HSE06's rests on an extended curve."}, {"member": "(0/-1)", "note": "It lies on site 2 of O's 3 kinds (4 Ga at a mean 2.01 Å in the crystal). 0 is never the stable charge.", "HSE06": 0.0, "DD-r²SCAN": 0.05, "HISS": 0.03, "r²SCAN": 0.0}]}, {"quantity": "the classical barrier to capturing a hole, in eV, where the level is in the gap and the curves give one under 2.5", "methods_and_checks": ["DFT, in supercells of 120 to 224 sites, with the screened hybrid HSE06, r²SCAN with 1/ε∞ of exact exchange (DD-r²SCAN), the middle-range hybrid HISS and plain r²SCAN. Each has its own band edges and its own curves, along the line between the two charges' minima. A small v is a vacancy. These missed their lab check: half of 16 in HSE06 were 0.12 to 2.3 eV where the measured activation energy is under 0.09, so a high one doesn't show that the real capture is slow."], "members": [{"member": "(+2/+1)", "note": "It lies on site 3 of O's 3 kinds (3 Ga at a mean 1.87 Å in the crystal). +2 is never the stable charge. Its own record has further notes. DD-r²SCAN's rests on an extended curve.", "HSE06": 0.05, "r²SCAN": 0.01}, {"member": "(0/-1)", "note": "It lies on site 2 of O's 3 kinds (4 Ga at a mean 2.01 Å in the crystal). 0 is never the stable charge. HSE06's, DD-r²SCAN's, HISS's and r²SCAN's rest on an extended curve."}]}]}